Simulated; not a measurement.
{"formula": "W3Mo", "space_group": "P2/m", "property": "Bader charges", "method": {"name": "r²SCAN, with Bader's analysis of the density", "program": "our DFT code", "known_error": "In our tests on over 100 crystals, our DFT code's and VASP's mean charges of an element differed by 0.01 e in the median, and by about 0.3 e at most, in perchlorates, where our DFT code's match a calculation with all the electrons."}, "notes": ["A Bader charge is not an oxidation state: in a salt it's usually smaller, and in an alloy it also counts how the atoms share the space.", "Our own script averages the atoms' charges, and gives any maximum of the density on a bond between two like atoms of a non-metal or metalloid to those atoms.", "Electrons between the atoms, as in an electride, count as an atom's unless the density has a maximum there.", "The values leave out spin–orbit coupling."], "values": {"mean_charges_e": {"W": -0.05, "Mo": 0.16}, "mean_basin_volumes_Å3": {"W": 16.2, "Mo": 14.8}}, "structure": {"cell": {"a": 2.741, "b": 4.474, "c": 5.249, "beta": 100.05}, "sites": [["W", "1a", 0, 0, 0], ["W", "2n", 0.2518, 0.5, 0.7501], ["Mo", "1g", 0.5, 0, 0.5]], "relaxed_in": "r²SCAN", "starting_structure": "a calculated one from the Alexandria database"}, "ground_state": {"method": "r²SCAN", "program": "our DFT code", "energy_above_hull_meV_per_atom": 5, "magnetic_order": "none"}, "run_times": {"this_property": ["Our DFT code, r²SCAN single point with Bader charges (4 atoms, 3,420 k-points): 12 s on 16 vCPUs (AMD EPYC)."]}}